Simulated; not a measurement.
{"formula": "PtV2S6", "space_group": "C2/m", "property": "orbital make-up of the electronic states", "method": {"name": "r²SCAN+rVV10, with Löwdin's projections of the states", "program": "our DFT code", "known_error": "In our tests on 61 crystals, our DFT code and VASP agreed within 0.05 eV on a centre and 1 point on a share nine times in ten, but another choice of orbitals often changes a share by 10 to 60% of itself, and typically moves a centre by 0.1 eV, or by 0.3 for an early metal's d and 0.7 for a metal's p."}, "notes": ["Our DFT code projects the states on free atoms' orbitals, made orthogonal by Löwdin's method, and our own script averages over energy, so counts and shares are approximate.", "A shell's centre is the mean energy of the middle 80% of its filled states, over all its element's atoms, and its marks are the means around their 10% and 90% points. Its count includes its share of the bonds, so a formally empty shell has one too.", "Energies are from the Fermi level, and states are counted down to −12 eV, or −17 for V 3d and S 3p. A shell may have gaps between its marks, so its centre is a mean and needn't be a level. Weight in a distant band can pull a mark far out, and the centre too.", "Densities of states are of both spins, and are converged to about 5%, except beside narrow peaks and in dips. Those at the Fermi level are averaged over about 0.1 eV, so beside a steep edge they take in its tail.", "The rest of the states lies in shells that aren't named, such as most elements' outer s, or in no orbital, as between the atoms. Most metals' empty p shells aren't projected on, so their neighbours' counts and shares take in part of that weight.", "These states are calculated without spin–orbit coupling, which would split Pt 5d.", "The remaining notes are on the crystal's structure and ground state.", "Without a U, r²SCAN+rVV10 can turn an insulating sulfide or selenide with moments into a metal, as r²SCAN did GaV₄S₈ in our tests, though most such metals had no gap in HSE06 either.", "r²SCAN+rVV10 can give a metal moments that are too large, or that the real one lacks, and can choose the wrong order."], "structure": {"cell": {"a": 12.336, "b": 3.363, "c": 8.059, "beta": 104.21}, "sites": [["Pt", "2a", 0, 0, 0], ["V", "4i", 0.3195, 0, 0.6447], ["S", "4i", 0.0372, 0, 0.3039], ["S", "4i", 0.3147, 0, 0.357], ["S", "4i", 0.3603, 0, 0.9573]], "relaxed_in": "r²SCAN+rVV10", "starting_structure": "a calculated one from the Alexandria database"}, "values": {"filled_shells": {"Pt 5d": {"electrons_per_atom": 8.2, "centre_eV": -4.14, "lower_mark_eV": -6.0, "upper_mark_eV": -1.3}, "V 3d": {"electrons_per_atom": 3.7, "centre_eV": -2.57, "lower_mark_eV": -6.5, "upper_mark_eV": -0.5}, "S 3p": {"electrons_per_atom": 4.4, "centre_eV": -3.26, "lower_mark_eV": -5.8, "upper_mark_eV": -0.9}}, "states_at_the_fermi_level_per_eV_per_atom": 0.18, "mean_states_per_eV_per_atom_in_ranges_from_the_fermi_level": {"−1.5 to 0 eV": 0.66, "−0.3 to 0 eV": 0.38, "0 to 0.3 eV": 0.23, "0 to 1.5 eV": 0.48}, "shares_at_the_fermi_level_percent": {"S 3p": 56, "V 3d": 40, "Pt 5d": 2, "the rest": 3}, "states_at_the_fermi_level_per_eV_per_atom_of_its_element": {"Pt 5d": 0.035, "V 3d": 0.33, "S 3p": 0.15}}, "ground_state": {"method": "r²SCAN+rVV10", "program": "our DFT code", "energy_above_hull_meV_per_atom": 50, "magnetic_order": "antiferromagnetic"}, "notes_on_the_results": {"notes": ["Within 1.5 eV of the Fermi level the density of states, per eV and atom and averaged over about 0.1 eV, is highest (0.92) at the lower end of that range. Within 1.5 eV of the Fermi level it is lowest (0.16) at +0.10 eV."]}, "run_times": {"this_property": ["Our DFT code, r²SCAN+rVV10 single point with density of states (18 atoms, 11×11×11 k-mesh, 20×20×20 k-mesh for the density of states, spin-polarised): 25 min on 16 vCPUs (Intel Xeon)."]}}